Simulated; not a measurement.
{"formula": "Nb12RhSn3", "space_group": "Pmmm", "property": "orbital make-up of the electronic states", "method": {"name": "r²SCAN, with Löwdin's projections of the states", "program": "our DFT code", "known_error": "In our tests on 61 crystals, our DFT code and VASP agreed within 0.05 eV on a centre and 1 point on a share nine times in ten, but another choice of orbitals often changes a share by 10 to 60% of itself, and typically moves a centre by 0.1 eV, or by 0.3 for an early metal's d and 0.7 for a metal's p."}, "notes": ["Our DFT code projects the states on free atoms' orbitals, made orthogonal by Löwdin's method, and our own script averages over energy, so counts and shares are approximate.", "A shell's centre is the mean energy of the middle 80% of its filled states, over all its element's atoms, and its marks are the means around their 10% and 90% points. Its count includes its share of the bonds, so a formally empty shell has one too.", "Energies are from the Fermi level, and states are counted down to −12 eV, or −17 for Nb 4d, Sn 5s and Sn 5p. A shell may have gaps between its marks, so its centre is a mean and needn't be a level. Weight in a distant band can pull a mark far out, and the centre too.", "Densities of states are of both spins, and are converged to about 5%, except beside narrow peaks and in dips. Those at the Fermi level are averaged over about 0.1 eV, so beside a steep edge they take in its tail.", "The rest of the states lies in shells that aren't named, such as most elements' outer s, or in no orbital, as between the atoms. Most metals' empty p shells aren't projected on, so their neighbours' counts and shares take in part of that weight.", "These states are calculated without spin–orbit coupling, which would split Sn 5p."], "values": {"filled_shells": {"Nb 4d": {"electrons_per_atom": 4.3, "centre_eV": -1.99, "lower_mark_eV": -4.2, "upper_mark_eV": -0.4}, "Rh 4d": {"electrons_per_atom": 8.1, "centre_eV": -3.2, "lower_mark_eV": -4.1, "upper_mark_eV": -1.5}, "Sn 5s": {"electrons_per_atom": 1.2, "centre_eV": -8.5, "lower_mark_eV": -9.1, "upper_mark_eV": -5.6}, "Sn 5p": {"electrons_per_atom": 2.8, "centre_eV": -3.37, "lower_mark_eV": -4.9, "upper_mark_eV": -1.2}}, "states_at_the_fermi_level_per_eV_per_atom": 0.86, "mean_states_per_eV_per_atom_in_ranges_from_the_fermi_level": {"−1.5 to 0 eV": 0.96, "−0.3 to 0 eV": 0.93, "0 to 0.3 eV": 1.0, "0 to 1.5 eV": 0.65}, "shares_at_the_fermi_level_percent": {"Nb 4d": 83, "Sn 5p": 4, "Rh 4d": 3, "the rest": 9}, "states_at_the_fermi_level_per_eV_per_atom_of_its_element": {"Nb 4d": 0.95, "Rh 4d": 0.47, "Sn 5s": 0.02, "Sn 5p": 0.18}}, "structure": {"cell": {"a": 5.24, "b": 5.259, "c": 10.581}, "sites": [["Nb", "2m", 0, 0.2565, 0], ["Nb", "2n", 0, 0.2425, 0.5], ["Nb", "2s", 0.5, 0, 0.116], ["Nb", "2s", 0.5, 0, 0.3699], ["Nb", "4x", 0.2533, 0.5, 0.2434], ["Rh", "1f", 0.5, 0.5, 0], ["Sn", "1h", 0.5, 0.5, 0.5], ["Sn", "2q", 0, 0, 0.2505]], "relaxed_in": "r²SCAN", "starting_structure": "a calculated one from the Alexandria database"}, "ground_state": {"method": "r²SCAN", "program": "our DFT code", "energy_above_hull_meV_per_atom": 12, "magnetic_order": "none"}, "notes_on_the_results": {"notes": ["Within 1.5 eV of the Fermi level the density of states, per eV and atom and averaged over about 0.1 eV, is highest (1.22) at −0.60 eV. It stays above half of that from −0.83 to +0.58 eV. Within 1.5 eV of the Fermi level it is lowest (0.45) at +0.80 eV."]}, "run_times": {"this_property": ["Our DFT code, r²SCAN single point with density of states (16 atoms, 196 k-points, 1,183-point k-mesh for the density of states): 52 s on 16 vCPUs (AMD EPYC)."]}}